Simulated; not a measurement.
{"formula": "Zn4BeS5", "space_group": "I-4m2", "property": "point defect", "of": {"defect": "F on S's site", "site": ["S", "2c", 0, 0.5, 0.25]}, "method": {"name": "r²SCAN supercell at one k-point, searched from several starting structures in PBEsol, corrected for its size, and set against HSE06's band edges", "program": "VASP 6.6.1, with our DFT code for the band edges and the permittivity, and pydefect 0.10.1 for the correction", "known_error": "Twenty donors' levels were 0.15 eV from measured ones on average, but the seven deeper than 0.1 eV were 0.4 off and the worst 1.4; formation energies were 0.5 eV off for Schottky and Frenkel pairs, nearly all in halides, and a like calculation of neutral oxygen vacancies was 0.8 eV off."}, "notes": ["F₂ is taken as no richer than at 1000 K and 1 bar, and all else is at 0 K.", "The remaining notes are on the crystal's structure and ground state.", "The gap in r²SCAN is typically 20 to 30% too narrow, by our tests."], "caution": "Some of these results are doubtful; see the notes after them.", "structure": {"cell": {"a": 3.726, "c": 26.625}, "sites": [["Zn", "4e", 0, 0, 0.1981], ["Zn", "4e", 0, 0, 0.4057], ["Be", "2a", 0, 0, 0], ["S", "2c", 0, 0.5, 0.25], ["S", "4f", 0, 0.5, 0.042], ["S", "4f", 0, 0.5, 0.6462]], "relaxed_in": "r²SCAN", "starting_structure": "a calculated one, made by putting other elements into a structure from the Materials Project or the Crystallography Open Database and relaxing it with the learned potential PET-OMat"}, "values": {"host_band_gap_eV": 3.75, "stable_charges": [1, -1], "transition_levels": [{"charges": "+1/-1", "above_valence_band_eV": 2.49, "below_conduction_band_eV": 1.27}], "formation_energy_with_fermi_level_at_valence_band_top_eV": {"+1": 0.4, "0": 3.17, "-1": 5.38}, "formation_energy_with_fermi_level_in_mid_gap_eV": 2.28, "growth_for_these_energies": {"favours_the_defect": "most", "chemical_potentials_from_elements_at_0_K_eV": {"F": -5.01, "S": -1.96}, "in_equilibrium_with": ["the phases into which the crystal would decompose, in its place", "elemental Zn", "solid BeS from the Materials Project", "solid ZnS from the Materials Project", "solid BeF₂ from the Materials Project"]}, "capture_of_a_carrier": {"charge_before": -1, "captures": "hole", "zero_phonon_line_eV": 2.21, "relaxation_energy_eV": 0.82, "mean_phonon_energy_meV": 27, "huang_rhys_factor": 30.6, "classical_barrier_to_nonradiative_capture_eV": 0.59, "emission_peak_if_radiative_eV": 1.39, "emission_width_at_300_K_eV": 0.5}}, "ground_state": {"method": "r²SCAN", "program": "our DFT code", "energy_above_hull_meV_per_atom": 22, "magnetic_order": "none"}, "notes_on_the_results": {"notes": ["Charges from +1 to −1 were calculated, in a supercell of 90 atoms whose images lie 11.2 Å apart. There, at one mean-value k-point, away from Γ, VASP relaxed 14 defect structures with PBEsol, and then, with r²SCAN, the best at each charge that the defect held. A relaxation stops, often at its first step in the second functional, once it is predicted to gain under 4 meV more in the first or 8 meV in the second, and that gain is counted. One that runs out of steps may have up to 50 meV left. The size correction (after Kumagai and Oba) uses a static permittivity of 8.2 to 8.5 by axis. Of three sites it is on the one that is lowest at a charge of +1, by 0.01 and 0.15 eV in PBEsol. Its other charges were started only there, and on another site its levels may differ.", "Aligned by the mean electrostatic potential, HSE06's valence-band top lies 0.47 eV below r²SCAN's, and its conduction-band bottom 0.17 eV above r²SCAN's, whose gap is 3.11 eV with the supercell's settings. Unless it is said below, a deep level stays put while those edges move, so its depth changes by that edge's shift.", "The level (+1/−1) takes more than one electron at once (negative U), and there the charge 0 lies 0.28 eV higher.", "At a charge of +1, it has 3 Zn at 2.17 to 2.23 Å, where S had 4 Zn at 2.32 Å (of which 1 Zn is now 3.17 Å away), and lies 0.4 Å off the site. At a charge of −1, it has 2 Zn at 1.96 Å, where S had 4 Zn at 2.32 Å (of which 2 Zn are now 2.75 to 2.82 Å away), and lies 1.1 Å off the site.", "These energies put the crystal 22 meV per atom above its competing phases of other formulas, which is within the functional's error, so it is taken as level with them, which narrows the chemical potentials' range or fixes them.", "At a charge of −1 the defect can capture a hole from the valence-band top, which frees 2.21 eV. The atoms then move, by 5.3 amu^½ Å in mass-weighted distance, and give 0.82 eV to phonons, so the emission peaks at 1.39 eV. Of that relaxation, 0.10 eV is the correction for the cell's size, mostly for the ions' polarisation beyond it. The motion and its forces are only those within the cell. By the forces that set off that motion, the phonons' mean energy is 27 meV, and so the Huang–Rhys factor is 31. That makes the band 0.35 eV wide at half its height in the cold, and 0.50 eV at 300 K. The two states' parabolas cross 0.59 eV up, which is the classical barrier to capture without light. Any error in HSE06's gap passes into these energies. This capture is at the level (0/−1), 2.21 eV above the valence-band top and 1.55 eV below the conduction-band bottom. That isn't among the levels above, since the state at a charge of 0 misses being stable by 0.28 eV where it comes nearest. In that state, with one unpaired electron and 47% of the atoms' spin on two Zn, it has 3 Zn at 2.05 to 2.51 Å, where S had 4 Zn at 2.32 Å (of which 1 Zn is now 2.57 Å away), and lies 0.6 Å off the site. Stiff modes rule the phonons' mean energy, so the Huang–Rhys factor is a lower bound. In our tests in GaN, this method's emission peaks were 0.15 to 0.9 eV too low.", "Only the nearest neighbours are listed, so longer bonds may be left out. HSE06 often makes so wide a gap too narrow, by a few tenths of an eV or, in the widest, by over 2 eV, so levels may lie further from one edge or both than is given, and one just inside the true gap may be missed. The edges' error also passes into the formation energies of charged states, and of those with a shallow or localised carrier."]}, "run_times": {"this_property": ["Our DFT code, r²SCAN single point (10 atoms, 49 k-points): 4 s on 4 vCPUs (Intel Xeon 6975P-C).", "Our DFT code, HSE06 single point with band energies (10 atoms, 25 k-points, bands at 3 k-points): 27 s on 16 vCPUs (AMD EPYC).", "Our DFT code, r²SCAN single point with band energies (10 atoms, 144 k-points, bands at 4 k-points): 11 s on 4 vCPUs (AMD EPYC).", "Our DFT code, r²SCAN DFPT Γ-point phonons, permittivity and Born charges with their ground state (10 atoms, 49 k-points, further k-points of its own for the field's response): 24 s on 16 vCPUs (AMD EPYC).", "pydefect, finite-size charge corrections, 13 runs: 2 to 4 s each on 4 vCPUs (AMD EPYC), summing to 37 s.", "Its runs, timed or not, include those on the perfect crystal, and any on an element, but not those behind its hull of competing phases."]}}